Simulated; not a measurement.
{"property": "core-level binding energies and their shifts (XPS)", "surface": "amorphous InGaZnO₄ with 6.9 OH per nm²", "species": "Zr(NEtMe)4 (tetrakis(ethylmethylamido)zirconium), after a reaction on the surface. It has become C12H33N4Zr (with H from the slab, bonded to the surface's Ga and O). Within the slab 1 Ga–O, 1 Zn–O and 1 O–H bonds opened.", "structure_from": "r²SCAN+rVV10 in our DFT code relaxed it, after a search with a learned potential. That search was for the whole adsorbate and met this product on the way, so other products may lie lower, and the barrier to it wasn't calculated. In that functional it lies at -3.73 eV from the clean slab and the free adsorbate.", "series": ["Core levels of the products of the adsorption of compounds of Zr on amorphous InGaZnO₄ with 6.9 OH per nm², changing the ligands", "Core levels of the products of the adsorption of Zr(NEtMe)4 on hydroxylated amorphous oxides, changing the oxide"], "slab": "The slab was cut from a glass that the learned potential PET-MAD-S 1.6 quenched from the melt, and that r²SCAN+rVV10 relaxed to zero stress. Its lower part is held, and carries three split water molecules. That potential placed the water, and annealed the slab, and r²SCAN+rVV10 then chose among several forms. The cell holds 2 copies of that patch, and the counts and areas in its description are for one. Here its cell has 110 O, 24 Zn, 24 In, 24 Ga, 60 H, Zr, 12 C and 4 N in all, on 2.33 nm², which makes 0.43 of the added species per nm². This is one patch of 1.2 nm² of one glass, whose sites differ from each other and from other patches'. The clean face is metastable, as a rearranged form of a slab of 105 atoms lies about 0.4 eV lower in r²SCAN+rVV10.", "definition": "A binding energy is the energy that takes one electron out of that atom's core shell, with the other electrons relaxed and the nuclei held, as in the main line of an X-ray photoelectron spectrum (XPS). It counts from the clean face's vacuum level, with the substrate's own lines held where they are on the clean face, as spectra are aligned in practice. A measured spectrum counts from the sample's Fermi level, and so lies several eV lower, so it's the distances between the lines here, the substrate's included, that compare with one. A shift is this line less the other, so that a positive one is a higher binding energy. Its initial-state part is the change in the depth of the shell's Kohn–Sham level without a hole, and its final-state part is the rest, which is negative where the hole is better screened. Satellites, multiplets and vibrations are left out.", "method": "Plane-wave PAW DFT in VASP 6.6.1, in r²SCAN, HSE06 and PBEsol, all on that one structure, with a cutoff of 450 eV, real-space projectors, Gaussian smearing of 0.05 eV, the Γ point, and the Coulomb kernel cut off across the vacuum. The PAW files are O, Zn, In_d, Ga_d, H, Zr_sv, C and N_GW. Each energy is the difference of two self-consistent total energies, with and without the hole (ΔSCF). The hole is spherical and has no spin, and the rest of the core is frozen. The runs have no spin. The electron leaves the slab. Our own classical correction turns the thin slab, with a hole in every cell, into a thick solid with one hole. It treats the hole as a charge in a layered dielectric (after Komsa and Pasquarello, Phys. Rev. Lett. 110, 095505, 2013), whose permittivity is the slab's own answer to a field in r²SCAN. With a hole the bands' fillings are held, with few or no empty bands, so VASP's warnings of too few bands and of their order are expected. The energy is minimised until a step gains under 3 meV, or for at most 16 steps (twice, if those still gain over 30), in PBEsol from the ground state's orbitals, and then in each other functional from the last one's. That aims at the state which grows out of the ground state, though where the hole pulls an empty level down, electrons can drift into it. Charges are Bader's, from critic2, and count the hole's own. They're only a rough guide to a shift, since a hole makes its atom's basin swell, and the border between two atoms of one element moves easily. So a species' gain of Bader electrons overstates what the hole draws from the slab, most of all where its atom is bonded to the surface. A bond here is a distance within about 0.4 Å of the sum of two covalent radii.", "scale": "The calculation gives only differences, so each functional is made to match one measured line of each element, which no shift depends on: Zr 3d5/2 at 178.8 eV from the Fermi level in zirconium (as given by the X-Ray Data Booklet), with HSE06 made to match r²SCAN on ZrCl4 gas instead; N 1s at 405.52 eV in NH3 gas (as given by Jana and Herbert, 2023); C 1s at 290.84 eV in CH4 gas (as given by Wang and Chong, 2025); O 1s at 539.9 eV in H2O gas (as given by Ozaki et al., 2016); Ga 2p3/2 at 1116.4 eV from the Fermi level in gallium (as given by the X-Ray Data Booklet), with HSE06 made to match r²SCAN on GaMe3 gas instead; Zn 2p3/2 at 1021.8 eV from the Fermi level in zinc (as given by the X-Ray Data Booklet), with HSE06 made to match r²SCAN on ZnMe2 gas instead; In 3d5/2 at 443.9 eV from the Fermi level in indium (as given by the X-Ray Data Booklet), with HSE06 made to match r²SCAN on InMe3 gas instead. ", "known_errors": "Our lab check was on OH, water and small molecules on oxides, half of them on TiO₂. r²SCAN missed 14 measured shifts between two lines of one element in one sample by 0.30 eV on average, or 11% of their mean size (HSE06 by 0.31 eV and PBEsol by 0.29 eV), and by 1.1 at most, and had the right sign in 14 of the 14 of 0.2 eV or more. It missed 4 distances between lines of unlike elements by 0.34 eV on average, or 0.16% (HSE06 by 0.26 eV and PBEsol by 0.53 eV), and by 0.5 at most. That met our own marks. It had no case like this one, with such a species on this sort of substrate, so these values' errors may be larger. A transition metal's own line in a compound is less sure: r²SCAN missed 6 measured shifts of Ti, Cr, Fe and Co between gases by 0.45 eV on average, or 18% (HSE06 by 0.30 eV). The scale of Zr, Ga, Zn and In is set in a metallic crystal, and carries over to other materials less well. On such scales r²SCAN's binding energies of gases were off from measurements by -0.1 to +0.1 eV for Sn, -1.2 to -0.3 eV for Ti, -1.1 to -0.3 eV for Cr, +0.3 to +0.4 eV for Fe and +0.2 to +0.9 eV for Co (at most 0.3%), and no other element was tested. A distance between such a line and another element's has that error too, and shifts between like compounds should be surer. On the molecules by which we chose the PAW files, r²SCAN's shifts differed on average from those of all-electron PySCF, whose whole core relaxes, by 0.05 eV for Zr (2%; 4 molecules; 0.05 eV in the final-state part alone), 0.04 eV for N (1%; 8 molecules; 0.02 eV in the final-state part alone), 0.05 eV for C (1%; 10 molecules; 0.03 eV in the final-state part alone), 0.03 eV for O (2%; 8 molecules; 0.05 eV in the final-state part alone), 0.04 eV for Ga (2%; 4 molecules; 0.29 eV in the final-state part alone), 0.14 eV for Zn (6%; 3 molecules; 0.29 eV in the final-state part alone) and 0.04 eV for In (2%; 3 molecules; 0.08 eV in the final-state part alone). In tests on a few insulators and semiconductors, a line moved by 0.03 eV on average and 0.16 at most with the holes twice as far apart, at the same coverage (21 holes, in PBEsol); by 0.03 eV on average and 0.10 at most with a thicker slab (9 holes, in PBEsol); by 0.01 eV on average and 0.08 at most with a finer k-mesh (15 holes, in PBEsol); by 0.03 eV on average and 0.13 at most with a cutoff of 600 eV and exact projectors (9 holes, in r²SCAN). Between our thin slabs of one compound, the distance of the substrate's own lines from each other varies by up to about 0.4 eV (0.7 in SrTiO₃). No shift of a surface species from a free molecule was checked against measurements, and such a one also has the error of the face's vacuum level. The lines are for this coverage, and include the field of the species in the other cells. In three PBEsol tests outside metals, a quarter of the coverage moved a line by 0.14 to 0.37 eV, or 14 to 27% of the species' change to the vacuum level. A line also depends on its structure: bonds 0.02 Å shorter moved one molecule's Hf 4f by 0.22 eV.", "not_calculated": "The lines of 1 further sort of atom in or beside the species.", "substrate": {"about": "Its own lines are of a hole on one atom near the clean slab's middle, which is only 5 Å under its outermost atoms, moved by their initial-state shifts to the mean of that element's atoms there.", "binding_energy_eV": {"In 3d5/2": {"r²SCAN": 448.97, "HSE06": 449.05, "PBEsol": 448.82}, "Ga 2p3/2": {"r²SCAN": 1121.72, "HSE06": 1121.84, "PBEsol": 1121.49}, "Zn 2p3/2": {"r²SCAN": 1025.85, "HSE06": 1025.97, "PBEsol": 1025.75}, "O 1s": {"r²SCAN": 534.55, "HSE06": 534.54, "PBEsol": 534.64}}, "standard_deviation_of_those_atoms'_levels_in_r²SCAN_eV": {"In": 0.35, "Ga": 0.36, "Zn": 0.21, "O": 0.43}, "electronic_permittivity_in_the_slab's_middle_in_r²SCAN": 4.0, "change_of_the_vacuum_level_from_the_clean_face's_in_r²SCAN_eV": -0.2}, "lines": [{"line": "Zr 3d5/2", "atom": "Zr1", "which_is": "Zr in C12H33N4Zr, bonded to 4 N, and to 2 O of the surface", "atoms_like_it_with_itself": 1, "bond_lengths_ang": {"N": [2.09, 2.11, 2.44, 2.44], "surface O": [2.08, 2.18]}, "height_over_the_clean_face's_outermost_heavy_atom_ang": 1.2, "binding_energy_eV": {"r²SCAN": 185.34, "HSE06": 185.38, "PBEsol": 185.02}, "shifts": [{"from": "free Zr(NEtMe)4's Zr bonded to 4 N", "eV": {"r²SCAN": 0.19, "HSE06": 0.23, "PBEsol": 0.15}, "initial-state_part_in_r²SCAN_eV": 0.94, "final-state_part_in_r²SCAN_eV": -0.75}], "in_r²SCAN": {"bader_charge_without_and_with_the_hole_e": [2.5, 2.44], "species'_gain_of_bader_electrons_with_the_hole": 0.34, "correction_for_the_hole's_images_already_included_eV": 1.87}}, {"line": "N 1s", "atom": "N2", "which_is": "N in C12H33N4Zr, bonded to 2 C and Zr, and to Ga of the surface", "atoms_like_it_with_itself": 1, "bond_lengths_ang": {"C": [1.48, 1.49], "Zr": [2.44], "surface Ga": [1.95]}, "height_over_the_clean_face's_outermost_heavy_atom_ang": 0.8, "binding_energy_eV": {"r²SCAN": 402.98, "HSE06": 403.11, "PBEsol": 403.11}, "shifts": [{"from": "free Zr(NEtMe)4's N bonded to 2 C and Zr", "eV": {"r²SCAN": 0.34, "HSE06": 0.44, "PBEsol": 0.28}, "initial-state_part_in_r²SCAN_eV": 1.12, "final-state_part_in_r²SCAN_eV": -0.78}], "in_r²SCAN": {"bader_charge_without_and_with_the_hole_e": [-1.26, -1.19], "species'_gain_of_bader_electrons_with_the_hole": 0.26, "correction_for_the_hole's_images_already_included_eV": 1.8}}, {"line": "C 1s", "atom": "C3", "which_is": "C in C12H33N4Zr, bonded to 3 H and N", "atoms_like_it_with_itself": 4, "bond_lengths_ang": {"H": [1.09, 1.1, 1.1], "N": [1.45]}, "height_over_the_clean_face's_outermost_heavy_atom_ang": 2.6, "binding_energy_eV": {"r²SCAN": 289.92, "HSE06": 289.96, "PBEsol": 289.89}, "shifts": [{"from": "free Zr(NEtMe)4's C bonded to 3 H and N (the mean of 4 such atoms, at 290.77 eV in r²SCAN, which lie from 290.72 to 290.89)", "eV": {"r²SCAN": -0.85, "HSE06": -0.84, "PBEsol": -0.85}, "initial-state_part_in_r²SCAN_eV": -0.04, "final-state_part_in_r²SCAN_eV": -0.81}], "in_r²SCAN": {"bader_charge_without_and_with_the_hole_e": [0.34, -0.79], "species'_gain_of_bader_electrons_with_the_hole": 0.13, "range_of_the_like_atoms'_initial-state_shifts_from_this_one_eV": [-0.13, 0.42], "correction_for_the_hole's_images_already_included_eV": 1.92}}, {"line": "N 1s", "atom": "N4", "which_is": "N in C12H33N4Zr, bonded to H, 2 C and Zr", "atoms_like_it_with_itself": 1, "bond_lengths_ang": {"H": [1.02], "C": [1.47, 1.48], "Zr": [2.44]}, "height_over_the_clean_face's_outermost_heavy_atom_ang": 1.1, "binding_energy_eV": {"r²SCAN": 404.33, "HSE06": 404.45, "PBEsol": 404.36}, "shifts": [{"from": "free Zr(NEtMe)4's N bonded to 2 C and Zr", "eV": {"r²SCAN": 1.68, "HSE06": 1.78, "PBEsol": 1.53}, "initial-state_part_in_r²SCAN_eV": 1.81, "final-state_part_in_r²SCAN_eV": -0.13}], "in_r²SCAN": {"bader_charge_without_and_with_the_hole_e": [-1.19, -1.2], "species'_gain_of_bader_electrons_with_the_hole": 0.1, "correction_for_the_hole's_images_already_included_eV": 1.83}}, {"line": "N 1s", "atom": "N5", "which_is": "N in C12H33N4Zr, bonded to 2 C and Zr", "atoms_like_it_with_itself": 2, "bond_lengths_ang": {"C": [1.45, 1.46], "Zr": [2.11]}, "height_over_the_clean_face's_outermost_heavy_atom_ang": 2.3, "binding_energy_eV": {"r²SCAN": 401.84, "HSE06": 401.89, "PBEsol": 402.02}, "shifts": [{"from": "free Zr(NEtMe)4's N bonded to 2 C and Zr", "eV": {"r²SCAN": -0.81, "HSE06": -0.78, "PBEsol": -0.81}, "initial-state_part_in_r²SCAN_eV": 0.0, "final-state_part_in_r²SCAN_eV": -0.81}], "in_r²SCAN": {"bader_charge_without_and_with_the_hole_e": [-1.27, -1.2], "species'_gain_of_bader_electrons_with_the_hole": 0.18, "range_of_the_like_atoms'_initial-state_shifts_from_this_one_eV": [0.0, 0.12], "correction_for_the_hole's_images_already_included_eV": 1.91}}, {"line": "C 1s", "atom": "C6", "which_is": "C in C12H33N4Zr, bonded to 2 H, N and C", "atoms_like_it_with_itself": 4, "bond_lengths_ang": {"H": [1.09, 1.11], "N": [1.45], "C": [1.53]}, "height_over_the_clean_face's_outermost_heavy_atom_ang": 4.1, "binding_energy_eV": {"r²SCAN": 290.27, "HSE06": 290.32, "PBEsol": 290.28}, "shifts": [{"from": "free Zr(NEtMe)4's C bonded to 2 H, N and C", "eV": {"r²SCAN": -0.51, "HSE06": -0.5, "PBEsol": -0.51}, "initial-state_part_in_r²SCAN_eV": 0.24, "final-state_part_in_r²SCAN_eV": -0.75}], "in_r²SCAN": {"bader_charge_without_and_with_the_hole_e": [0.37, -0.74], "species'_gain_of_bader_electrons_with_the_hole": 0.14, "range_of_the_like_atoms'_initial-state_shifts_from_this_one_eV": [-0.18, 0.36], "correction_for_the_hole's_images_already_included_eV": 2.04}}, {"line": "C 1s", "atom": "C7", "which_is": "C in C12H33N4Zr, bonded to 3 H and C", "atoms_like_it_with_itself": 4, "bond_lengths_ang": {"H": [1.09, 1.09, 1.09], "C": [1.53]}, "height_over_the_clean_face's_outermost_heavy_atom_ang": 4.6, "binding_energy_eV": {"r²SCAN": 289.56, "HSE06": 289.58, "PBEsol": 289.57}, "shifts": [{"from": "free Zr(NEtMe)4's C bonded to 3 H and C", "eV": {"r²SCAN": -0.53, "HSE06": -0.52, "PBEsol": -0.52}, "initial-state_part_in_r²SCAN_eV": 0.17, "final-state_part_in_r²SCAN_eV": -0.7}], "in_r²SCAN": {"bader_charge_without_and_with_the_hole_e": [0.0, -1.08], "species'_gain_of_bader_electrons_with_the_hole": 0.12, "range_of_the_like_atoms'_initial-state_shifts_from_this_one_eV": [-0.13, 0.13], "correction_for_the_hole's_images_already_included_eV": 2.07}}, {"line": "O 1s", "atom": "O8", "which_is": "surface O bonded to Zn and Ga, and to Zr of the species", "atoms_like_it_with_itself": 1, "bond_lengths_ang": {"Zn": [1.88], "Ga": [1.96], "species Zr": [2.08]}, "height_over_the_clean_face's_outermost_heavy_atom_ang": -0.5, "binding_energy_eV": {"r²SCAN": 534.42, "HSE06": 534.39, "PBEsol": 534.58}, "shifts": [{"from": "the substrate's own line", "eV": {"r²SCAN": -0.13, "HSE06": -0.14, "PBEsol": -0.06}, "initial-state_part_in_r²SCAN_eV": -0.38, "final-state_part_in_r²SCAN_eV": 0.25}], "in_r²SCAN": {"bader_charge_without_and_with_the_hole_e": [-1.3, -0.8], "correction_for_the_hole's_images_already_included_eV": 1.73}}, {"line": "Ga 2p3/2", "atom": "Ga9", "which_is": "surface Ga bonded to 3 O, and to N of the species", "atoms_like_it_with_itself": 1, "bond_lengths_ang": {"O": [1.84, 1.85, 1.9], "species N": [1.95]}, "height_over_the_clean_face's_outermost_heavy_atom_ang": -1.0, "binding_energy_eV": {"r²SCAN": 1121.83, "HSE06": 1121.94, "PBEsol": 1121.61}, "shifts": [{"from": "the substrate's own line", "eV": {"r²SCAN": 0.11, "HSE06": 0.1, "PBEsol": 0.12}, "initial-state_part_in_r²SCAN_eV": -0.05, "final-state_part_in_r²SCAN_eV": 0.16}], "in_r²SCAN": {"bader_charge_without_and_with_the_hole_e": [1.83, 2.2], "correction_for_the_hole's_images_already_included_eV": 1.69}}, {"line": "Zn 2p3/2", "atom": "Zn10", "which_is": "surface Zn bonded to 4 O", "atoms_like_it_with_itself": 1, "bond_lengths_ang": {"O": [1.9, 1.96, 2.01, 2.08]}, "height_over_the_clean_face's_outermost_heavy_atom_ang": -2.6, "binding_energy_eV": {"r²SCAN": 1026.1, "HSE06": 1026.24, "PBEsol": 1025.99}, "shifts": [{"from": "the substrate's own line", "eV": {"r²SCAN": 0.25, "HSE06": 0.27, "PBEsol": 0.25}, "initial-state_part_in_r²SCAN_eV": 0.05, "final-state_part_in_r²SCAN_eV": 0.2}], "in_r²SCAN": {"bader_charge_without_and_with_the_hole_e": [1.31, 1.9], "correction_for_the_hole's_images_already_included_eV": 1.57}}, {"line": "O 1s", "atom": "O11", "which_is": "surface O bonded to Ga and In, and to Zr of the species", "atoms_like_it_with_itself": 1, "bond_lengths_ang": {"Ga": [1.91], "In": [2.06], "species Zr": [2.18]}, "height_over_the_clean_face's_outermost_heavy_atom_ang": -0.4, "binding_energy_eV": {"r²SCAN": 534.34, "HSE06": 534.34, "PBEsol": 534.49}, "shifts": [{"from": "the substrate's own line", "eV": {"r²SCAN": -0.2, "HSE06": -0.19, "PBEsol": -0.15}, "initial-state_part_in_r²SCAN_eV": -0.38, "final-state_part_in_r²SCAN_eV": 0.18}], "in_r²SCAN": {"bader_charge_without_and_with_the_hole_e": [-1.28, -0.8], "correction_for_the_hole's_images_already_included_eV": 1.72}}], "agreement_of_the_functionals": {"shifts_whose_sign_they_agree_on": 10, "shifts_whose_sign_they_disagree_on": 0, "other_shifts_within_0.1_eV_of_zero_in_one_or_more": 1, "their_mean_span": "0.07 eV, or 13% of the shifts' mean size"}, "clean_face's_top_atoms'_binding_energies_in_r²SCAN_eV": ["O bonded to H, Ga and In, 2.7 Å deep: 535.99", "O bonded to H, Ga and In, 0.3 Å deep: 537.20", "Ga bonded to 4 O, 2.0 Å deep: 1121.90", "Ga bonded to 4 O, 2.5 Å deep: 1122.23", "Zn bonded to 4 O, 1.8 Å deep: 1026.25", "O bonded to H and Ga, 0.0 Å deep: 536.09", "O bonded to H and Ga, 0.4 Å deep: 536.46", "O bonded to H and 2 Zn, 1.8 Å deep: 536.45", "O bonded to H, In and Zn, 0.5 Å deep: 535.83", "Ga bonded to 5 O, 1.8 Å deep: 1122.26"], "structure": {"about": "In Å, with z along the outward normal. The atoms with lines are numbered, and the rest of the species and the slab's nearest atoms follow.", "cell_ang": [[15.487, 0.0, 0.0], [-0.102, 15.035, 0.0], [0.0, 0.0, 28.0]], "atoms": ["Zr1 0.00 0.00 0.00", "N2 -1.68 1.72 -0.41", "C3 1.75 2.08 1.36", "N4 1.95 -1.47 -0.09", "N5 -1.44 -1.13 1.05", "C6 1.36 0.30 2.91", "C7 -1.55 -1.99 3.40", "O8 0.82 0.88 -1.70", "Ga9 -1.55 2.39 -2.23", "Zn10 4.62 2.00 -3.77", "O11 -0.36 -1.44 -1.60", "H 1.85 -1.77 -1.06", "C 2.92 -3.72 0.52", "C 1.82 -2.68 0.74", "C 3.24 -0.79 0.06", "H 3.04 -3.96 -0.54", "H 3.89 -3.38 0.89", "H 2.67 -4.64 1.05", "H 1.81 -2.36 1.78", "H 0.84 -3.10 0.52", "H 3.21 0.15 -0.51", "H 3.40 -0.55 1.11", "H 4.08 -1.39 -0.31", "C -1.75 -0.82 2.44", "C -2.42 -2.06 0.53", "H -0.53 -2.39 3.32", "H -2.24 -2.80 3.19", "H -1.71 -1.67 4.44", "H -2.80 -0.48 2.53", "H -1.14 0.03 2.76", "H -2.22 -3.10 0.84", "H -2.43 -2.04 -0.56", "H -3.43 -1.81 0.87", "C 0.97 1.16 4.11", "N 1.01 0.86 1.62", "H -0.10 1.40 4.09", "H 1.52 2.11 4.12", "H 1.19 0.64 5.04", "H 2.45 0.12 2.96", "H 0.89 -0.68 3.01", "H 1.62 2.42 0.33", "H 2.84 1.94 1.51", "H 1.44 2.91 2.00", "C -2.49 3.97 0.50", "C -1.50 2.82 0.58", "C -3.04 1.14 -0.28", "H -2.23 4.72 1.24", "H -3.51 3.64 0.71", "H -2.48 4.45 -0.49", "H -1.52 2.38 1.58", "H -0.49 3.21 0.44", "H -3.82 1.82 -0.63", "H -3.24 0.87 0.76", "H -3.10 0.22 -0.88", "O -3.16 3.19 -2.64", "O -0.11 3.45 -2.67", "Zn 1.60 2.47 -2.31", "O 5.98 3.28 -4.13", "O -1.47 0.81 -3.28", "Ga 0.10 -0.32 -3.08", "O 4.42 0.20 -3.02", "O 2.79 2.83 -3.90", "In -0.90 -3.14 -2.63", "O 5.49 1.12 -5.43", "H -3.11 3.57 -3.53", "H -2.85 -4.30 -1.13", "H 4.89 -0.01 -2.21", "O 2.69 3.79 -1.34", "H 1.09 -4.83 -1.72", "H 3.59 3.52 -1.10", "H 2.57 -0.03 -3.51", "O 1.75 -0.17 -4.02", "O 5.63 -4.55 -1.19", "O -0.22 -1.79 -4.32", "O 1.09 -4.22 -2.47", "O -1.00 6.37 -1.88", "O -3.02 -1.77 -3.30", "O -2.16 -4.60 -1.73"]}, "run_times": ["the ground state of a slab in VASP, in PBEsol and then r²SCAN and then HSE06, with its answer to a field (259 atoms): 18,464 s on 16 vCPUs (AMD EPYC).", "a core hole of a slab in VASP, in PBEsol and then r²SCAN and then HSE06, 11 runs (259 atoms): 8,308 to 15,040 s each on 16 vCPUs (AMD EPYC, Intel Xeon)."]}